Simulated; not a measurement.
{"formula": "MgNiF4", "space_group": "I4_1md", "property": "spontaneous polarisation and its reversal", "method": {"name": "r²SCAN+U (U = 2.4 eV on Ni), with a search for a non-polar structure from which the Berry phase could be followed, at 0 K", "program": "The DFT code, with our own scripts for that search", "known_error": "The error of these figures isn't known, since our tests against measurement counted no such run."}, "notes": ["Those differ slightly, which adds to the error of any difference between the runs, and can by itself fail a check.", "The search went on to far references, which take a large shear, or a shift of over 1.2 Å for some atom or 0.56 Å as a root mean square.", "The remaining notes are on the crystal's structure and ground state.", "In our tests on five chlorides and bromides, the gap in r²SCAN with a U was up to 1.5 eV too narrow. We have tested no fluoride, whose gap may be several eV too narrow.", "r²SCAN+U can choose the wrong magnetic order, or give one to a crystal that really has none."], "caution": "Some of these results are doubtful; see the notes after them.", "values": {"spontaneous_polarisation_μC_per_cm2": null, "switching_barrier_upper_bound_meV_per_atom": null, "polar_well_depth_upper_bound_meV_per_atom": null, "ideal_switching_field_upper_bound_MV_per_cm": null}, "structure": {"cell": {"a": 6.57, "c": 6.117}, "sites": [["Mg", "4a", 0, 0, 0], ["Ni", "4a", 0, 0, 0.4972], ["F", "8b", 0, 0.196, 0.7504], ["F", "8b", 0, 0.1982, 0.2456]], "relaxed_in": "r²SCAN+U (U = 2.4 eV on Ni)", "starting_structure": "a calculated one from the Alexandria database"}, "ground_state": {"method": "r²SCAN+U", "program": "dft", "energy_above_hull_meV_per_atom": 1, "magnetic_order": "antiferromagnetic"}, "notes_on_the_results": {"notes": ["No polarisation or barrier is given. The reference is a non-polar structure halfway to the reversed crystal, but it came out with no gap, or one under 0.15 eV, which in a magnet may be a failing of the calculation. Each atom is taken straight to a nearby place of its kind in the reversed copy, so routes on which a group turns far, and most on which layers slide, aren't tried.", "Relaxed with its symmetry held, the reference has space group I4_1/amd, and came out 483 meV per atom above the crystal.", "With its own axes and origin (choice 2), it has a = 6.544 Å and c = 6.961 Å, with Mg at 4a (0, 0.75, 0.125), Ni at 4b (0, 0.25, 0.375) and F at 16h (0, 0.0355, 0.6986).", "Another reference, in space group I4_1/amd, lies 506 meV per atom above the crystal. It gives no polarisation, since it came out with no gap, or one under 0.15 eV, which in a magnet may be a failing of the calculation.", "The reference lies so high that it says little of how firmly the crystal is polar, and no depth is given for the polar well.", "A far one, in space group C2/c, lies 126 meV per atom above the crystal. It gives no polarisation, since a point on the way to it couldn't be calculated."]}, "run_times": {"this_property": ["r²SCAN+U relaxation, 2 runs (12 atoms, 4×4×4 k-mesh, spin-polarised): 2.3 min (9 steps) and 3.5 min (15 steps) on 4 vCPUs (AMD EPYC).", "r²SCAN+U relaxation, 2 runs (12 atoms, 256 k-points, spin-polarised, 2 steps): 46 to 49 s each on 16 vCPUs (AMD EPYC).", "r²SCAN+U single point, 2 runs (12 atoms, 576 k-points, spin-polarised): 51 to 61 s each on 16 vCPUs (AMD EPYC).", "r²SCAN+U relaxation, 2 runs (12 atoms, spin-polarised): 11 s (60 k-points, 2 steps) and 32 s (4×4×4 k-mesh, 10 steps) on 16 vCPUs (AMD EPYC).", "r²SCAN+U single point (12 atoms, 270 k-points, spin-polarised): 19 s on 16 vCPUs (AMD EPYC).", "r²SCAN+U single point with band energies, 2 runs (12 atoms, 270 k-points, spin-polarised): 20 s (bands at 104 k-points) and 32 s (bands at 217 k-points) on 16 vCPUs (AMD EPYC).", "r²SCAN+U single point with Berry-phase polarisation, 7 runs (12 atoms, 5×5×5 k-mesh, spin-polarised): 36 to 71 s each on 16 vCPUs (AMD EPYC), summing to 5.4 min.", "r²SCAN+U single point with Berry-phase polarisation, with its SCF unconverged, 2 runs (12 atoms, 5×5×5 k-mesh, spin-polarised): 1.9 to 4.2 min each on 16 vCPUs (AMD EPYC).", "Together these used 4.9 vCPU-hours."]}}